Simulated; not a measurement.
{"material": "I4/mcm CoSn₂(110) on Pm-3m PrCd(100)", "family": "joints between two conductors", "design": {"substrate": "PrCd", "film": "CoSn2", "fit": 1}, "method": "One abrupt interface between two stoichiometric slabs in vacuum, at 0 K, with the film strained to the substrate. Indices are on the axes of each space group's standard setting. Each crystal was relaxed beforehand in r²SCAN+rVV10 in VASP. The learned potential PET-MAD ranked its faces and endings, and with D3 chose the arrangement, and but for magnetic metals and some other magnets set the film's thinning and inner displacements and each slab's far face, which DFT holds as they are. r²SCAN+rVV10 in our DFT code (PAW, 480 eV, dipole correction) relaxed up to 6 Å on each side of the interface, and the same atoms of each slab alone, for up to three pairs of endings. The values are those of the pair with the highest work of separation less the cost of its two cuts, which is the potential's less what the bare slabs gain in DFT.", "check_against_measurements": {"summary": "The works were compared with published values for 30 pairs. The 6 pairs of solid elements, whose values rest on estimated surface energies, were 0.27 J/m² off (root mean square), but the 24 of a metal on a carbide, nitride or boride, mostly measured as liquid drops and then raised by 28% (the median by which the solid metals' calculated surface energies exceed their liquids' measured surface tensions), were 1.3 J/m² too high on average, and their differences hardly beat predicting none (1.15 against 1.26 J/m²). The work functions of 41 faces, nearly all of elements, were 0.31 eV off, and 0.11 eV too low on average. Works between other compounds, and the distance, are unchecked. About a fifth of the library was added after this comparison: most of its magnets, ordered alloys and semimetals, every crystal of over 24 atoms, and those with Pr, Nd or a noble gas.", "properties": {"work of separation": {"bar": "missed, with an error in a change of 1.18 J/m², against a bar of 0.45 and 1.44 for predicting no change", "least_change_taken_as_resolved": "1.45 J/m²"}, "contact potential": {"bar": "missed, with an error in a change of 0.41 eV, against a bar of 0.30 and 0.82 for predicting no change", "least_change_taken_as_resolved": "0.45 eV"}}}, "warnings": ["The 4f electrons of Pr are held in the core, as for a trivalent atom, by pslibrary's PAW files with an added f projector that was set by agreement with VASP.", "Nothing tests how far the two crystals would react in time, or whether this interface could be grown. Other faces, endings or oxygen contents can give very different values."], "caution": "Some of these results are doubtful; see the notes after them.", "substrate": {"formula": "PrCd", "space_group": "Pm-3m", "lattice_lengths_A": [3.85, 3.85, 3.85], "face": "(100)", "cells_in_the_ending": 1, "outer_planes_before_relaxing": "Pr, Cd at 1.9 Å", "on_the_relaxed_bare_face": "each element's outermost atom lies at a depth of 0.0 Å for Pr and 1.7 Å for Cd", "bare_work_function_eV": 2.88}, "film": {"formula": "CoSn2", "space_group": "I4/mcm", "lattice_lengths_A": [6.29, 6.29, 5.416], "face": "(110)", "cells_in_the_ending": 1, "outer_planes_before_relaxing": "Sn, Co₂ at 0.7 Å, Sn at 1.5 Å, Sn₂ at 3.0 Å", "on_the_relaxed_bare_face": "each element's outermost atom lies at a depth of 0.0 Å for Sn and 1.0 Å for Co", "note": "The lattice lengths are the unstrained crystal's, and the bare levels the strained film's.", "bare_work_function_eV": 4.47}, "fit": "3 cells of CoSn₂(110) on 5 of PrCd(100), with [001] along [011], in 74.1 Å² and 84 atoms; the film is strained by +2.0% and +0.5% in the plane and −0.5% along its normal", "values": {"work_of_separation_J_per_m2": 2.73, "shortest_distance_across_A": 2.91, "contact_potential_eV": 1.58}, "standard_errors": {}, "definitions": {"work_of_separation_J_per_m2": "The energy to part the interface into two relaxed slabs, with the film still strained.", "shortest_distance_across_A": "The shortest distance between an atom of the substrate and one of the film.", "contact_potential_eV": "The film's work function less the substrate's, on the bare faces that join."}, "search": ["the learned potential PET-MAD, with D3's dispersion, relaxed 48 placings of 6 pairs of endings, and has a work of separation of 2.87 J/m² for this one", "PrCd ends, before relaxing and in one cell of its face, in Pr, Cd at 1.9 Å", "CoSn₂ ends, before relaxing and in one cell of its face, in Sn, Co₂ at 0.7 Å, Sn at 1.5 Å, Sn₂ at 3.0 Å", "the potential has no spin, and was given La in place of Pr"], "other_endings": ["in the same DFT with CoSn₂ ending in Sn, Sn at 1.5 Å, Co₂ at 2.2 Å, Sn at 3.0 Å (the cut goes through a plane of Sn₂, and leaves it partly filled, with Sn), which ranks 0.62 J/m² behind: contact potential +1.69 eV and work of separation 2.02 J/m², with a bare work function of 4.57 eV for CoSn₂ and Sn–Pr nearest across (its joined cell's furthest atom, of Sn, moved 1.78 Å; less sure, for a rearranged joined cell, a rearranged bare slab and a slab that may have changed form)", "in the same DFT with CoSn₂ ending in Sn₂, Sn at 1.5 Å, Co₂ at 2.2 Å, Sn at 3.0 Å, which ranks 0.64 J/m² behind: contact potential +1.64 eV and work of separation 2.08 J/m², with a bare work function of 4.52 eV for CoSn₂ and Sn–Pr nearest across (its joined cell's furthest atom, of Pr, moved 0.39 Å)"], "bonding": "shortest distance across 2.91 Å (Co–Pr, the film's atom first); contacts within 1.17 times their covalent radii and 0.7 Å of both atoms' shortest: Co–Pr 16.2 per nm² at 2.91–3.58 Å, Sn–Cd 1.3 per nm² at 2.93 Å, Sn–Pr 20.2 per nm² at 2.97–3.44 Å", "structure": {"cell_A": [[3.85, 3.85, 0.0], [-11.549, 7.699, 0.0], [0.0, 0.0, 38.4]], "symbols": "Cd Pr Cd Pr Cd Pr Cd Pr Cd Pr Cd Pr Cd Pr Cd Pr Cd Pr Cd Pr Cd Pr Cd Pr Cd Pr Cd Pr Cd Pr Sn Sn Sn Co Co Sn Sn Sn Sn Co Co Sn Sn Sn Sn Co Co Sn Sn Sn Sn Co Co Sn Sn Sn Sn Co Co Sn Sn Sn Sn Co Co Sn Sn Sn Sn Co Co Sn Sn Sn Sn Co Co Sn Sn Sn Sn Co Co Sn", "substrate_atoms": 30, "positions_from_the_learned_potential_A": [[-5.77, 9.62, 7.47], [-7.7, 7.69, 9.35], [-5.77, 9.62, 11.35], [-7.79, 7.8, 13.41], [-5.63, 9.49, 15.48], [-7.9, 7.9, 17.5], [-1.92, 5.77, 7.47], [-3.85, 3.84, 9.35], [-1.92, 5.77, 11.35], [-3.91, 3.88, 13.44], [-1.75, 5.56, 15.03], [-3.42, 3.44, 18.55], [-5.77, 5.77, 7.47], [-3.85, 7.69, 9.35], [-5.77, 5.77, 11.35], [-3.89, 7.74, 13.24], [-5.9, 5.91, 15.2], [-3.39, 7.25, 17.0], [-9.62, 9.62, 7.47], [-7.7, 11.54, 9.35], [-9.62, 9.62, 11.35], [-7.66, 11.51, 13.48], [1.82, 2.03, 15.46], [-0.22, 0.23, 17.53], [-1.92, 1.92, 7.47], [0.0, 3.84, 9.35], [-1.92, 1.92, 11.35], [0.12, 3.74, 13.27], [-2.03, 2.07, 15.38], [-0.2, 4.09, 17.42], [-8.98, 8.99, 30.93], [0.36, 3.5, 30.93], [-6.88, 6.88, 29.54], [-7.52, 9.45, 28.64], [-9.45, 7.53, 28.64], [1.46, 2.39, 28.02], [-5.83, 5.83, 26.51], [-7.94, 7.94, 26.51], [1.46, 2.39, 25.05], [-9.45, 7.52, 24.32], [-7.52, 9.45, 24.31], [-6.87, 6.87, 23.6], [-9.03, 9.03, 22.19], [0.39, 3.46, 22.14], [-6.93, 6.94, 20.67], [-7.51, 9.47, 20.1], [-9.46, 7.52, 20.09], [1.62, 2.23, 19.19], [-3.85, 7.71, 30.93], [-6.06, 9.92, 30.93], [-1.75, 5.6, 29.54], [-6.23, 4.32, 28.64], [-4.31, 6.25, 28.64], [-4.96, 8.81, 28.02], [-0.69, 4.54, 26.51], [-2.81, 6.66, 26.51], [-4.96, 8.81, 25.05], [-4.31, 6.24, 24.32], [-6.24, 4.32, 24.31], [-1.74, 5.59, 23.46], [-3.91, 7.77, 22.2], [-6.01, 9.86, 22.19], [-1.74, 5.6, 20.26], [-6.41, 4.34, 20.07], [-4.32, 6.42, 20.08], [-5.16, 9.01, 19.02], [-2.56, 2.58, 30.93], [-4.77, 4.78, 30.93], [-0.46, 0.47, 29.54], [-1.1, 3.03, 28.64], [0.82, 4.96, 28.64], [-3.67, 3.68, 28.02], [-7.11, 10.96, 26.51], [-1.52, 1.53, 26.51], [-3.67, 3.67, 25.05], [0.82, 4.96, 24.32], [-1.11, 3.03, 24.31], [-0.48, 0.48, 23.61], [-2.62, 2.62, 22.01], [-4.72, 4.72, 22.02], [-0.43, 0.43, 20.7], [-0.96, 2.9, 19.94], [0.95, 4.8, 19.94], [-5.68, 5.69, 18.14]], "relaxed_positions_A": [[-5.77, 9.62, 7.47], [-7.7, 7.69, 9.35], [-5.77, 9.62, 11.35], [-7.76, 7.77, 13.3], [-5.67, 9.53, 15.34], [-7.87, 7.88, 17.36], [-1.92, 5.77, 7.47], [-3.85, 3.84, 9.35], [-1.92, 5.77, 11.35], [-3.9, 3.89, 13.44], [-1.75, 5.58, 14.98], [-3.38, 3.39, 18.38], [-5.77, 5.77, 7.47], [-3.85, 7.69, 9.35], [-5.77, 5.77, 11.35], [-3.87, 7.73, 13.16], [-5.94, 5.95, 15.11], [-3.45, 7.31, 16.86], [-9.62, 9.62, 7.47], [-7.7, 11.54, 9.35], [-9.62, 9.62, 11.35], [-7.65, 11.51, 13.47], [1.86, 1.99, 15.31], [-0.13, 0.14, 17.43], [-1.92, 1.92, 7.47], [0.0, 3.84, 9.35], [-1.92, 1.92, 11.35], [0.09, 3.77, 13.18], [-1.98, 2.0, 15.23], [-0.11, 3.99, 17.16], [-8.99, 9.0, 30.84], [0.35, 3.51, 30.84], [-6.89, 6.9, 29.45], [-7.52, 9.46, 28.55], [-9.45, 7.54, 28.55], [1.45, 2.4, 27.93], [-5.83, 5.84, 26.42], [-7.95, 7.95, 26.42], [1.45, 2.4, 24.96], [-9.45, 7.54, 24.23], [-7.53, 9.46, 24.22], [-6.88, 6.89, 23.49], [-9.02, 9.03, 22.1], [0.37, 3.5, 22.06], [-6.94, 6.95, 20.54], [-7.52, 9.48, 19.99], [-9.47, 7.53, 19.99], [1.64, 2.22, 19.07], [-3.85, 7.72, 30.84], [-6.06, 9.93, 30.84], [-1.75, 5.61, 29.45], [-6.24, 4.33, 28.55], [-4.32, 6.26, 28.55], [-4.96, 8.82, 27.93], [-0.7, 4.56, 26.42], [-2.81, 6.67, 26.42], [-4.96, 8.82, 24.96], [-4.32, 6.25, 24.23], [-6.24, 4.33, 24.22], [-1.75, 5.61, 23.38], [-3.91, 7.77, 22.1], [-6.02, 9.88, 22.09], [-1.73, 5.6, 20.03], [-6.44, 4.35, 19.95], [-4.34, 6.45, 19.95], [-5.17, 9.03, 18.91], [-2.57, 2.59, 30.84], [-4.78, 4.8, 30.84], [-0.47, 0.48, 29.45], [-1.11, 3.05, 28.55], [0.81, 4.97, 28.55], [-3.68, 3.69, 27.93], [-7.12, 10.97, 26.42], [-1.53, 1.54, 26.42], [-3.68, 3.69, 24.96], [0.81, 4.97, 24.23], [-1.11, 3.05, 24.22], [-0.49, 0.49, 23.5], [-2.62, 2.63, 21.85], [-4.73, 4.74, 21.89], [-0.44, 0.45, 20.58], [-0.88, 2.92, 19.82], [0.94, 4.75, 19.81], [-5.6, 5.61, 18.01]], "largest_force_eV_per_A": 0.055}, "notes_on_the_results": {"warnings": ["The joined cell has rearranged, moving an atom of Pr in PrCd by 1.4 Å and an atom of Sn in CoSn₂ by 2.9 Å, and another search could end elsewhere.", "The crystals have begun to react or mix, and the values include that. These atoms have lost at least half of their shortest bonds to their own crystal, and are bonded to the other: 1 Pr of PrCd (from Cd to Co)."]}, "run_times": ["structure search with the learned potential PET-MAD and D3 (84 atoms): 235 s on 16 vCPUs (AMD EPYC).", "r²SCAN+rVV10 relaxation of a slab in our DFT code, 6 runs (54 to 84 atoms): 52 to 589 s each on 16 vCPUs (AMD EPYC, Intel Xeon).", "r²SCAN+rVV10 single point of a slab in our DFT code, 6 runs (54 to 84 atoms): 135 to 458 s each on 16 vCPUs (Intel Xeon).", "r²SCAN+rVV10 relaxation of a slab in our DFT code (30 atoms): 472 s on 16 vCPUs (Intel Xeon).", "r²SCAN+rVV10 single point of a slab in our DFT code (30 atoms): 235 s on 16 vCPUs (Intel Xeon)."]}